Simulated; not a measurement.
{"material": "amorphous SiO₂/largely crystalline HfO₂ with an oxide layer of In, at 10.9×10¹⁴ cations/cm²", "family": "thinner and thicker dipole layers between amorphous silica and largely crystalline hafnia", "design": {"dopant": "In", "codopant": null, "share": 50, "cations": 12}, "added_cations_1e14_per_cm2": {"In": 10.88}, "method": "Learned potentials made this structure. NEP89 quenched the two films, and PET-MAD relaxed them, and then, with every mass set to 25 u, melted the middle of the stack at 5000 K, held it at 3200 K for 4.5 ps, cooled it to 1400 K in 9 ps and then to 100 K, and relaxed it. r²SCAN at 500 eV (PAW, Γ point, dipole correction) then relaxed it for up to 12 steps, towards 0.12 eV/Å. Atoms tagged 0 stayed where the potentials put them, and those tagged 2 moved as one body. The undoped stacks' and crystalline oxides' values were calculated beforehand in the DFT code, with the same PAW files. A threshold shift is the vacuum step of a blank, which is the same stack with a layer of HfO₂, less this stack's. The blank's layer has as many cations as this one. What HSE06 adds to the blank is taken from a blank with eight. No cell was tested for whether bonds still join the silica to the hafnia.", "check_against_measurements": "At this dose the method failed its check. With La, Al and Y, mean shifts from the blank were 0.37 V off, where predicting no shift gives 0.29, though the three came out in the measured order. From the stack with no layer, which wasn't the check's zero, they were 0.20 V off. The measured values were interpolated or scaled from other doses, and the other elements and quantities are unchecked at this one. No measured shift was compared for In.", "limits": "There is no silicon channel, gate metal or fixed charge, and the layer was put at the interface by hand. The potentials have no explicit long-range electrostatics. PET-MAD's energies favour large dipoles more than r²SCAN's do, so it probably exaggerates differences between layers. The slab's free faces can set its gap. The melt's height is fixed by an assumed volume for each oxide, which the added thickness mostly repeats.", "note": "This is one small glass. Its step scatters from glass to glass by 0.6 to 1.2 V, depending on the layer, so only the mean of many is a prediction. A state's shares are as the DFT code divides it among the atoms, and another division would give other shares.", "zero_of_the_shifts": "The blank only adds HfO₂ to HfO₂, which should shift nothing, yet its vacuum step lies 0.41 ± 0.05 V from that of the stack with no layer, for an unknown cause. So the zero of these shifts is unsure by about that much, and those from the blank were mostly more negative than the measured ones. This layer's mean shift is negative from the blank and positive from the stack with no layer, so the calculation doesn't show which way it moves a threshold.", "threshold_shift_of_all_cells_V": {"mean": -0.212, "standard_error": 0.07, "cells": 126, "mean_from_the_stack_with_no_layer": 0.197}, "r2SCAN": {"vacuum_step_hafnia_less_silica_eV": -1.637, "slab_gap_eV": 2.88, "highest_filled_state_shares": {"Si": 0.01, "O": 0.96, "Hf": 0.0, "In": 0.03}, "lowest_empty_state_shares": {"Si": 0.02, "O": 0.57, "Hf": 0.05, "In": 0.36}, "threshold_shift_V": -0.02, "largest_force_left_eV_per_angstrom": 0.08, "dopants": {"In": {"effective_coordination_number": 4.72, "oxygen_bond_angstrom": 2.119, "share_of_its_oxygens_on_Si": 0.33, "share_of_its_oxygens_on_Hf": 0.5}}, "Si_O_Si_bridges": 41, "oxygens_on_one_Si": 13, "O_O_bonds": 0}, "structure_from_the_learned_potentials": {"cell_angstrom": [10.5, 10.5, 30.0], "elements": "Si O Si Si Si O O O O Si O O Si O O O O O Si O O Si O O Si Si O Si O Si O O O O Si O O Si O Si O O O Si Si O Si Si Si O Si O O O Si O O O O O O O O Si O O O O O Si O O Hf O Hf O O O O O O Hf O O O Hf Hf O Hf O O Hf Hf Hf O O Hf O Hf O O Hf Hf Hf O Hf O O O Hf O O Hf Hf Hf O O O O O O Hf O O Hf O O O O O O O O O O Hf O O Hf Hf O O O O O In In In O O O O O In In O O O O In O In O In In O In O O O O O In In", "tags": "000010011100010000011100110110011101101110000110110000111001101111001000221212122212212122222111211121122122221122122121122111222221111112111111111111111111111111111111111111", "positions_angstrom": [[8.664, 9.329, 6.162], [10.185, 8.838, 6.101], [7.684, 6.596, 6.015], [7.259, 2.282, 8.441], [8.426, 8.491, 11.48], [2.057, 10.131, 6.083], [5.978, 1.662, 7.647], [3.86, 6.615, 15.397], [4.38, 7.285, 11.949], [2.797, 2.323, 9.084], [9.453, 3.037, 5.168], [3.985, 9.291, 7.558], [4.941, 5.082, 6.188], [7.774, 1.465, 9.725], [10.035, 4.465, 7.417], [1.264, 8.725, 8.147], [8.048, 9.364, 7.682], [1.68, 3.224, 8.214], [7.469, 8.053, 8.481], [3.431, 9.723, 12.593], [3.355, 7.343, 9.069], [0.843, 8.71, 12.207], [6.226, 5.941, 5.672], [8.746, 0.332, 5.552], [5.2, 4.355, 9.138], [4.835, 5.705, 12.024], [8.416, 2.32, 7.326], [7.98, 1.192, 11.33], [4.174, 3.128, 9.123], [5.539, 1.998, 6.101], [4.389, 0.881, 5.831], [9.625, 5.112, 13.732], [0.843, 5.974, 9.599], [6.731, 1.743, 12.155], [3.386, 0.126, 6.872], [2.336, 1.92, 10.541], [9.428, 1.792, 11.833], [2.026, 5.938, 6.036], [8.138, 10.074, 11.489], [3.643, 8.617, 11.486], [6.713, 3.742, 8.992], [6.88, 1.986, 5.178], [7.811, 8.13, 5.414], [4.512, 8.522, 8.859], [0.859, 4.606, 8.331], [0.698, 10.32, 12.1], [10.418, 1.054, 12.906], [1.22, 8.806, 6.525], [3.233, 5.314, 14.654], [4.792, 5.173, 10.474], [9.922, 4.499, 5.788], [8.8, 5.603, 5.393], [1.813, 5.718, 7.636], [5.887, 7.891, 8.341], [0.167, 4.899, 14.927], [1.616, 5.536, 14.639], [7.781, 7.868, 12.832], [4.932, 5.23, 7.792], [3.539, 5.602, 5.57], [1.982, 8.225, 10.927], [3.491, 3.992, 15.58], [0.9, 5.006, 5.272], [4.48, 9.313, 10.256], [1.73, 7.395, 9.225], [7.894, 7.952, 10.031], [10.01, 8.093, 11.543], [4.967, 3.49, 5.877], [1.839, 7.519, 5.782], [8.894, 1.482, 17.081], [8.409, 1.913, 5.754], [7.998, 6.759, 7.629], [3.024, 1.074, 8.116], [6.165, 5.243, 23.306], [7.277, 3.494, 23.016], [4.723, 0.166, 20.713], [9.998, 10.491, 22.818], [8.487, 10.295, 18.998], [7.608, 1.744, 24.83], [6.097, 1.91, 16.999], [4.799, 1.741, 24.782], [9.997, 3.486, 22.814], [3.501, 10.491, 24.405], [3.376, 5.204, 21.162], [2.029, 10.49, 23.013], [7.279, 10.496, 23.016], [1.731, 8.645, 19.173], [0.914, 1.74, 23.295], [3.467, 4.04, 18.951], [0.915, 8.741, 23.297], [2.357, 8.742, 24.827], [2.356, 1.743, 24.821], [8.753, 3.491, 24.403], [0.915, 5.24, 23.296], [9.895, 3.434, 20.68], [8.597, 8.662, 20.869], [1.234, 8.301, 17.189], [6.166, 8.745, 23.304], [5.972, 0.162, 19.107], [9.652, 6.927, 20.679], [8.619, 5.129, 20.614], [4.749, 10.494, 22.822], [4.597, 6.895, 20.699], [2.002, 5.252, 19.685], [8.752, 10.493, 24.405], [7.61, 5.242, 24.832], [5.452, 7.139, 16.691], [10.051, 1.742, 24.774], [4.8, 5.242, 24.78], [2.027, 6.991, 23.014], [6.163, 1.744, 23.305], [0.338, 3.341, 15.481], [4.094, 8.877, 16.497], [3.502, 6.99, 24.406], [3.499, 3.491, 24.405], [9.83, 0.015, 20.578], [9.996, 6.99, 22.814], [4.799, 8.74, 24.777], [5.888, 5.234, 17.332], [2.356, 5.241, 24.826], [0.761, 0.039, 19.063], [5.846, 1.8, 21.295], [8.755, 6.991, 24.405], [7.609, 8.747, 24.831], [0.56, 1.71, 21.193], [4.616, 3.456, 20.704], [5.922, 5.293, 21.026], [4.748, 6.991, 22.821], [10.051, 5.239, 24.771], [4.748, 3.491, 22.822], [2.028, 3.493, 23.009], [10.051, 8.736, 24.773], [8.307, 3.742, 18.31], [0.665, 8.695, 20.998], [5.77, 8.738, 21.083], [3.454, 1.772, 20.451], [7.13, 8.78, 19.329], [0.627, 5.248, 21.219], [7.277, 6.994, 23.021], [7.526, 1.686, 18.63], [7.054, 5.167, 19.152], [8.656, 1.872, 20.375], [9.187, 8.765, 15.966], [0.795, 3.553, 19.21], [0.502, 6.77, 19.148], [1.565, 0.187, 15.66], [5.318, 10.491, 16.809], [2.969, 1.23, 12.323], [9.861, 7.281, 17.243], [3.75, 5.085, 13.111], [9.48, 0.504, 14.108], [7.296, 3.607, 14.876], [8.384, 7.042, 18.81], [3.054, 7.001, 19.365], [1.982, 1.792, 18.991], [2.302, 2.149, 15.294], [1.319, 8.192, 13.635], [3.341, 9.538, 19.857], [9.855, 5.489, 16.267], [6.566, 8.76, 17.335], [2.336, 8.71, 15.388], [4.059, 1.795, 13.998], [6.198, 1.939, 14.116], [3.201, 1.793, 17.271], [7.644, 5.56, 13.925], [7.606, 8.914, 14.623], [6.298, 5.379, 12.489], [10.067, 0.118, 16.077], [5.826, 7.02, 19.1], [6.392, 0.013, 14.944], [1.24, 1.933, 13.342], [6.813, 7.011, 15.26], [6.054, 3.334, 19.279], [8.81, 3.411, 16.295], [4.674, 3.45, 17.299]]}, "structure_after_r2SCAN": {"cell_angstrom": [10.5, 10.5, 30.0], "elements": "Si O Si Si Si O O O O Si O O Si O O O O O Si O O Si O O Si Si O Si O Si O O O O Si O O Si O Si O O O Si Si O Si Si Si O Si O O O Si O O O O O O O O Si O O O O O Si O O Hf O Hf O O O O O O Hf O O O Hf Hf O Hf O O Hf Hf Hf O O Hf O Hf O O Hf Hf Hf O Hf O O O Hf O O Hf Hf Hf O O O O O O Hf O O Hf O O O O O O O O O O Hf O O Hf Hf O O O O O In In In O O O O O In In O O O O In O In O In In O In O O O O O In In", "tags": "000010011100010000011100110110011101101110000110110000111001101111001000221212122212212122222111211121122122221122122121122111222221111112111111111111111111111111111111111111", "positions_angstrom": [[8.664, 9.329, 6.162], [10.185, 8.838, 6.101], [7.684, 6.596, 6.015], [7.259, 2.282, 8.441], [8.402, 8.531, 11.405], [2.057, 10.131, 6.083], [5.978, 1.662, 7.647], [3.793, 6.626, 14.969], [4.344, 7.298, 11.913], [2.804, 2.331, 9.059], [9.453, 3.037, 5.168], [3.985, 9.291, 7.558], [4.941, 5.082, 6.188], [7.746, 1.376, 9.66], [10.035, 4.465, 7.417], [1.264, 8.725, 8.147], [8.048, 9.364, 7.682], [1.68, 3.224, 8.214], [7.469, 8.053, 8.481], [3.315, 9.669, 12.61], [3.361, 7.336, 9.048], [0.766, 8.782, 11.99], [6.226, 5.941, 5.672], [8.746, 0.332, 5.552], [5.215, 4.345, 9.106], [4.746, 5.702, 11.907], [8.416, 2.32, 7.326], [7.941, 1.209, 11.27], [4.186, 3.121, 9.136], [5.539, 1.998, 6.101], [4.389, 0.881, 5.831], [9.635, 5.034, 13.166], [0.841, 5.962, 9.586], [6.695, 1.839, 12.031], [3.386, 0.126, 6.872], [2.322, 1.898, 10.497], [9.409, 1.819, 11.655], [2.026, 5.938, 6.036], [8.04, 10.092, 11.546], [3.592, 8.614, 11.449], [6.734, 3.737, 9.0], [6.88, 1.986, 5.178], [7.811, 8.13, 5.414], [4.512, 8.522, 8.859], [0.859, 4.606, 8.331], [0.675, 10.389, 11.985], [10.414, 1.159, 12.757], [1.22, 8.806, 6.525], [3.069, 5.349, 14.307], [4.813, 5.258, 10.358], [9.922, 4.499, 5.788], [8.8, 5.603, 5.393], [1.813, 5.718, 7.636], [5.887, 7.891, 8.341], [0.064, 4.921, 14.452], [1.48, 5.655, 14.329], [7.894, 7.806, 12.751], [4.932, 5.23, 7.792], [3.539, 5.602, 5.57], [1.964, 8.259, 10.828], [3.275, 4.061, 15.27], [0.9, 5.006, 5.272], [4.45, 9.335, 10.254], [1.733, 7.376, 9.176], [7.783, 7.956, 10.033], [9.982, 8.218, 11.224], [4.967, 3.49, 5.877], [1.839, 7.519, 5.782], [8.748, 1.574, 16.774], [8.409, 1.913, 5.754], [7.998, 6.759, 7.629], [3.024, 1.074, 8.116], [5.875, 5.288, 22.703], [6.986, 3.538, 22.412], [4.42, 0.259, 20.123], [9.708, 10.536, 22.215], [8.153, 10.34, 18.504], [7.317, 1.789, 24.226], [5.989, 1.99, 16.41], [4.508, 1.786, 24.178], [9.707, 3.531, 22.211], [3.21, 10.536, 23.802], [3.106, 5.25, 20.623], [1.738, 10.535, 22.41], [6.988, 10.54, 22.413], [1.474, 8.727, 18.574], [0.623, 1.785, 22.692], [3.359, 4.239, 18.391], [0.625, 8.786, 22.694], [2.066, 8.787, 24.224], [2.066, 1.788, 24.218], [8.463, 3.536, 23.8], [0.625, 5.284, 22.693], [9.608, 3.511, 19.98], [8.297, 8.686, 20.329], [1.042, 8.313, 16.657], [5.876, 8.79, 22.701], [5.664, 0.234, 18.52], [9.394, 6.979, 20.112], [8.359, 5.227, 20.192], [4.459, 10.538, 22.219], [4.343, 6.902, 20.146], [1.77, 5.303, 19.109], [8.462, 10.538, 23.802], [7.319, 5.287, 24.229], [5.307, 7.155, 16.269], [9.76, 1.787, 24.171], [4.509, 5.287, 24.177], [1.737, 7.036, 22.411], [5.872, 1.789, 22.702], [0.291, 3.455, 15.195], [3.9, 8.873, 16.135], [3.211, 7.035, 23.803], [3.208, 3.536, 23.802], [9.52, 0.058, 20.022], [9.706, 7.035, 22.211], [4.509, 8.785, 24.174], [5.83, 5.236, 16.846], [2.066, 5.286, 24.223], [0.322, 0.065, 18.326], [5.597, 1.829, 20.682], [8.465, 7.036, 23.802], [7.319, 8.792, 24.228], [0.322, 1.717, 20.535], [4.377, 3.531, 20.124], [5.677, 5.33, 20.458], [4.458, 7.036, 22.218], [9.761, 5.284, 24.168], [4.458, 3.536, 22.219], [1.738, 3.538, 22.406], [9.761, 8.781, 24.17], [8.313, 3.813, 18.075], [0.392, 8.769, 20.39], [5.39, 8.804, 20.466], [3.175, 1.922, 20.014], [6.84, 8.82, 18.777], [0.374, 5.274, 20.608], [6.987, 7.039, 22.418], [7.273, 1.711, 18.172], [6.871, 5.226, 18.669], [8.396, 1.881, 19.914], [9.016, 8.908, 15.704], [0.659, 3.569, 18.625], [0.243, 6.778, 18.558], [1.51, 0.256, 15.378], [4.934, 10.629, 16.334], [3.025, 1.23, 12.233], [9.655, 7.287, 16.726], [3.525, 5.03, 12.777], [9.497, 0.729, 14.005], [7.354, 3.705, 14.593], [8.117, 7.051, 18.294], [2.775, 7.169, 18.939], [1.738, 1.676, 18.56], [2.177, 2.22, 15.036], [1.083, 8.161, 13.41], [2.919, 9.949, 19.089], [9.559, 5.568, 15.654], [6.365, 8.846, 16.82], [2.245, 8.807, 14.941], [4.048, 1.819, 13.907], [6.219, 2.033, 14.009], [3.174, 1.777, 16.951], [7.723, 5.636, 13.637], [7.398, 8.965, 14.454], [6.126, 5.31, 12.52], [10.04, 0.154, 15.963], [5.548, 7.055, 18.532], [6.121, 0.002, 14.535], [1.251, 2.052, 13.098], [6.786, 7.007, 14.993], [5.887, 3.362, 18.73], [8.804, 3.472, 16.005], [4.575, 3.507, 16.822]]}, "run_times": ["melt and quench of 2 cells with the learned potential PET-MAD, 64 runs (174 atoms): 3,226 to 5,689 s each on 4 vCPUs (AMD EPYC, Intel Xeon).", "r²SCAN relaxation, 127 runs (174 atoms): 132 to 1,174 s each on 16 vCPUs (AMD EPYC, Intel Xeon).", "HSE06 single point, 4 runs (174 atoms): 539 to 1,012 s each on 16 vCPUs (AMD EPYC, Intel Xeon)."]}